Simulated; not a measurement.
{"formula": "Zr2NbPd", "space_group": "P4/mmm", "property": "relaxed structure and formation energy", "method": {"name": "r²SCAN", "program": "dft", "known_error": "On alloys and other crystals with few anions or none in our tests, it missed measured formation enthalpies by 0.05 eV per atom and volumes by 1.5% on average. Its competing phases and elements may have used any of our builds. Put on one zero, their energies agreed within 0.13 meV per atom in nine of ten, but about one magnetic run in fifty ended in another state."}, "notes": ["A learned potential took the relaxation's first steps, and DFT finished it. No distortion of lower symmetry was looked for, except any that an order of spins or orbitals brings, so the crystal may be unstable against one.", "The hull is built from a list of measured and predicted phases of these elements, in the same method. Most of those were relaxed by a learned potential and then loosely by DFT, which in a few left the potential's cell as it was.", "In our tests the cohesive energies of 22 transition metals missed by 0.4 eV per atom on average, and a compound carries its elements' errors in proportion.", "The states at the Fermi level are averaged over about 0.1 eV.", "The formation energy is relative to ω-Zr (lower in r²SCAN than its usual form), bcc Nb and fcc Pd (ferromagnetic in r²SCAN, unlike the real metal; the moments lower that metal by about 10 meV per Pd atom).", "Our list of phases has no other structure of this formula, so none was compared."], "structure": {"cell": {"a": 3.371, "c": 6.804}, "sites": [["Zr", "2g", 0, 0, 0.2515], ["Nb", "1c", 0.5, 0.5, 0], ["Pd", "1d", 0.5, 0.5, 0.5]], "relaxed_in": "r²SCAN", "before_relaxation": {"source": "a calculated one from the Alexandria database", "space_group": "P4/mmm", "cell": {"a": 3.386, "c": 6.838}, "sites": [["Zr", "2g", 0, 0, 0.2503], ["Nb", "1c", 0.5, 0.5, 0], ["Pd", "1d", 0.5, 0.5, 0.5]]}}, "values": {"formation_energy_eV_per_atom": -0.333, "energy_above_hull_meV_per_atom": 40, "cohesive_energy_eV_per_atom": 5.81, "band_gap_eV": 0.0, "states_at_fermi_level_per_eV_per_atom": 0.78, "unenhanced_sommerfeld_coefficient_mJ_per_K2_per_mol_of_atoms": 1.84, "density_g_per_cm3": 8.2, "volume_Å3_per_atom": 19.32, "magnetic_order": "none", "dimensions_of_bonding": 3, "is_polar": false, "nearest_neighbours_Å": {"Zr–Pd": 2.92, "Zr–Nb": 2.93}, "neighbours": {"Zr": "4 Pd at 2.92 Å, 4 Nb at 2.93 Å and 6 Zr (4 at 3.37, 1 at 3.38 and 1 at 3.42 Å)", "Nb": "8 Zr at 2.93 Å, 4 Nb at 3.37 Å and 2 Pd at 3.40 Å", "Pd": "8 Zr at 2.92 Å, 4 Pd at 3.37 Å and 2 Nb at 3.40 Å"}, "lowest_mixture_of_other_formulas": [{"formula": "Zr2Nb2Pd", "space_group": "I4/mmm", "share_of_atoms": 0.625, "formation_energy_eV_per_atom": -0.303, "structure_is_by_analogy": true}, {"formula": "Zr2Pd", "space_group": "I4/mmm", "share_of_atoms": 0.375, "formation_energy_eV_per_atom": -0.49, "structure_is_from": "the Materials Project"}], "energy_above_that_mixture_meV_per_atom": 40}, "notes_on_the_results": {"notes": ["No lower state came from starting with parallel or opposed spins. The first, coarse run had moments, which died in the relaxation."]}, "run_times": {"relaxation_and_ground_state": ["The learned potential PET-MAD, first guess at the structure, which DFT may not use (4 atoms): 13 s on 4 vCPUs (Intel Xeon).", "r²SCAN single point, 17 runs: from 6 s (4 atoms, 512 k-points, light settings) to 26 s (8 atoms, 216 k-points, spin-polarised, light settings) on 4 vCPUs (AMD EPYC), summing to 3.4 min.", "r²SCAN relaxation, 2 runs (4 atoms, 486 k-points, spin-polarised, 5 steps): 15 to 18 s each on 4 vCPUs (AMD EPYC).", "r²SCAN relaxation (4 atoms, 2,700 k-points, 4 steps): 11 s on 16 vCPUs (AMD EPYC).", "r²SCAN single point with band energies (4 atoms, 512 k-points, bands at 270 k-points): 11 s on 4 vCPUs (AMD EPYC).", "Together these used 20 vCPU-minutes."]}}